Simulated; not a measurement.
{"formula": "AgScUSe4", "space_group": "Imma", "property": "refractive index and optical absorption", "method": {"name": "r²SCAN+rVV10 by independent particles, moved to HSE06's gap, without excitons, local fields, phonons or spin–orbit coupling", "program": "dft", "known_error": "In our test on PbTe, whose gap spin–orbit coupling nearly closes, this method falsely made it a solar cell of 28% efficiency."}, "notes": ["Spin–orbit coupling, which is left out, splits a partly filled f shell, and may change the gap and this spectrum markedly.", "The onsets share the error of HSE06's gap. We have no test on such magnets, and in our tests on four magnetic dioxides of actinides HSE06 missed the measured gap by 0.3 eV on average.", "The remaining notes are on the crystal's structure and ground state.", "A partly filled 5f shell has several states in r²SCAN, and a calculation can end in one that is up to 0.1 eV per atom above the lowest, with another gap and another ranking of the magnetic orders.", "The ground state's moments on uranium are the spins alone, without the orbital moments that spin–orbit coupling brings. The real moments on uranium, and their order, may be quite different, or they may vanish.", "r²SCAN puts the filled 5f levels of uranium too high and the empty ones too low, so the real gap may be much wider than r²SCAN's.", "With spin–orbit coupling a gap in r²SCAN+rVV10 is usually too narrow, so it needn't be nearer the real one than the gap without.", "r²SCAN+rVV10 can choose the wrong magnetic order, or give one to a crystal that really has none."], "caution": "Some of these results are doubtful; see the notes after them.", "structure": {"cell": {"a": 7.886, "b": 8.46, "c": 11.2}, "sites": [["Ag", "4e", 0, 0.25, 0.6478], ["Sc", "4c", 0.25, 0.25, 0.25], ["U", "4a", 0, 0, 0], ["Se", "8h", 0, 0.03, 0.2508], ["Se", "8i", 0.2415, 0.25, 0.0079]], "relaxed_in": "r²SCAN+rVV10", "starting_structure": "a calculated one from the Alexandria database"}, "values": {"refractive_index_at_long_wavelengths": 2.67, "electronic_permittivity": 7.14, "refractive_index_at_589_nm": 2.99, "refractive_index_at_589_nm_by_polarisation": {"along a": 2.73, "along b": 3.32, "along c": 2.94}, "birefringence_at_long_wavelengths": 0.143, "birefringence_at_589_nm": 0.599, "abbe_number": null, "onset_of_direct_absorption_at_1_per_μm_eV": 1.77, "onset_above_band_gap_eV": 0.01, "onset_of_direct_absorption_at_10_per_μm_eV": 2.12, "direct_absorption_at_589_nm_per_μm": 9.1, "efficiency_of_an_ideal_solar_cell_0.5_μm_thick_by_direct_absorption_percent": 25.9}, "ground_state": {"method": "r²SCAN+rVV10", "program": "dft", "energy_above_hull_meV_per_atom": 17, "magnetic_order": "antiferromagnetic"}, "notes_on_the_results": {"notes": ["Spin–orbit coupling takes much of r²SCAN+rVV10's gap, so this spectrum, which lacks it, may be far from the real one.", "Every transition is moved up by 1.09 eV, which makes the least direct gap 1.75 eV, as in HSE06. That is also its band gap.", "The transition across r²SCAN+rVV10's least direct gap is weak: its Kane energy 2|p|²/m is 0.01 eV, as a mean over polarisations (0.03 along a, 0.00 along b and 0.02 along c). The first transition at that point whose mean Kane energy is 1 eV or more lies 2.21 eV higher.", "Some polarisation reaches 1 per μm at 1.75 eV, and at 2.16 eV all of them do, a spread of 0.40 eV. By axis, it is first reached at 1.76 eV along a, 1.78 eV along b and 1.76 eV along c.", "Up to 9 eV, the mean ε₂, smoothed by 0.1 eV, has peaks of 1.9 at 2.1 eV, 10 at 4.1 eV and 6.8 at 6.3 eV.", "Light of 589 nm lies above the direct gap, so the index there is the real part of a complex one, which we haven't tested and which can change fast with the wavelength. The mean index rises by 0.0213 from 656 to 486 nm, for an Abbe number of 93.1, which doesn't count, since the crystal absorbs at or near those wavelengths.", "Sunlight (AM1.5G) offers 20.9 mA/cm² above the band gap of 1.75 eV, of which a film 500 nm thick on a mirror, with no reflection at its front, absorbs 19.4. With only the radiative loss of a perfect absorber with that gap, a film's efficiency would be 25.9%. That is as uncertain as the absorption near the edge.", "The shift exceeds the gap that it corrects, so the strength of the absorption near the edge is uncertain. Where that absorption is strong, the index is uncertain too, even at long wavelengths. In a magnet one shift for all transitions is crude, and those within an ion's own shell, which colour many such crystals, are missing. With uranium, spin–orbit coupling could lower the edge by anything from almost nothing to about 1.2 eV, and no value from this spectrum is corrected for that. If p, d or f levels of uranium form a band edge, spin–orbit coupling mixes them, which can brighten a weak or forbidden transition, though not one that parity forbids, and can shrink the spread between polarisations. r²SCAN+rVV10 misplaces the f levels of uranium, so the transitions from or to them are unreliable.", "The order of its spins splits polarisations that the given structure makes alike, so the spread of the onsets is unsure, and the birefringence may owe something to that order."]}, "run_times": {"this_property": ["HSE06 single point with band energies, 2 runs (28 atoms, 15 k-points, bands at 6 k-points, spin-polarised): 41 to 86 min each on 32 vCPUs (Intel Xeon).", "PBEsol+U single point, 2 runs (28 atoms, 4 k-points, spin-polarised): 27 s to 11 min each on 4 vCPUs (Intel Xeon).", "PBEsol+U search for the lowest filling of the orbitals (28 atoms, 4 k-points, spin-polarised, light settings): 3.4 min on 16 vCPUs (Intel Xeon).", "r²SCAN+rVV10 single point with independent-particle optics, with its SCF unconverged, 4 runs (28 atoms, 144 k-points, spin-polarised): from 18 min to 50 min (both of those: 1 k-point for the optics, 111 empty bands) on 16 vCPUs (Intel Xeon), summing to 2.3 h.", "r²SCAN+rVV10 single point with independent-particle optics, 2 runs (28 atoms, 144 k-points, spin-polarised): 62 min (1 k-point for the optics, 111 empty bands) and 2.8 h (202 empty bands, k·p interpolation between the k-points) on 32 vCPUs (Intel Xeon).", "Together these used 228 vCPU-hours."]}}